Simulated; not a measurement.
{"formula": "Na2CeScSe4", "space_group": "P2/m", "property": "orbital make-up of the electronic states", "method": {"name": "r²SCAN+rVV10, with Löwdin's projections of the states", "program": "our DFT code", "known_error": "In our tests on 61 crystals, our DFT code and VASP agreed within 0.05 eV on a centre and 1 point on a share nine times in ten, but another choice of orbitals often changes a share by 10 to 60% of itself, and typically moves a centre by 0.1 eV, or by 0.3 for an early metal's d and 0.7 for a metal's p."}, "notes": ["Our DFT code projects the states on free atoms' orbitals, made orthogonal by Löwdin's method, and our own script averages over energy, so counts and shares are approximate.", "A shell's centre is the mean energy of the middle 80% of its filled states, over all its element's atoms, and its marks are the means around their 10% and 90% points. Its count includes its share of the bonds, so a formally empty shell has one too.", "The shares of the highest filled and the lowest empty state are means over any states that are degenerate with them. Those within 0.3 eV can differ, since a flatter band nearby can outweigh that state.", "The rest of the states lies in shells that aren't named, such as most elements' outer s, or in no orbital, as between the atoms. Most metals' empty p shells aren't projected on, so their neighbours' counts and shares take in part of that weight.", "The d shells of Ce and Sc are wide enough to take in part of the neighbours' states, so their weight in the filled states can be too high.", "These states are calculated without spin–orbit coupling, which would split Ce 4f and Se 4p.", "The remaining notes are on the crystal's structure and ground state.", "r²SCAN leaves the 4f electron of trivalent Ce at the Fermi level, which can make an insulator a metal. A partly filled 4f shell has several states in r²SCAN, and a calculation can end in one that is up to 0.1 eV per atom above the lowest.", "Beside the open 4f shell of trivalent Ce, Eu or Yb, the gap in r²SCAN+rVV10 usually opens at the 4f levels, and was 4 to 8 times too narrow in our tests on five oxides.", "r²SCAN+rVV10 can choose the wrong magnetic order, or give one to a crystal that really has none."], "caution": "The crystal's structure or ground state is in some doubt; see the notes after the results.", "values": {"filled_shells": {"Ce 5d": {"electrons_per_atom": 1.8, "centre_eV": null, "lower_mark_eV": null, "upper_mark_eV": -2.5}, "Ce 4f": {"electrons_per_atom": 1.2, "centre_eV": -0.32, "lower_mark_eV": -2.3, "upper_mark_eV": 0.0}, "Sc 3d": {"electrons_per_atom": 1.5, "centre_eV": null, "lower_mark_eV": null, "upper_mark_eV": -2.5}, "Se 4p": {"electrons_per_atom": 4.8, "centre_eV": -3.14, "lower_mark_eV": -4.4, "upper_mark_eV": -2.1}}, "shares_within_0.3_eV_of_the_valence_band_top_percent": {"Ce 4f": 98, "Sc 3d": 1}, "shares_within_0.3_eV_of_the_conduction_band_bottom_percent": {"Sc 3d": 59, "Ce 5d": 21, "Se 4p": 7, "Ce 4f": 6, "the rest": 7}, "shares_of_the_highest_filled_state_percent": {"Ce 4f": 100}, "shares_of_the_lowest_empty_state_percent": {"Sc 3d": 55, "Ce 5d": 30, "Se 4p": 8, "the rest": 7}, "other_spins_edge_below_the_valence_band_top_eV": 1.5, "other_spins_edge_above_the_conduction_band_bottom_eV": 0.06, "top_and_bottom_have_opposite_spins": false}, "structure": {"cell": {"a": 7.131, "b": 4.107, "c": 7.246, "beta": 109.02}, "sites": [["Na", "1a", 0, 0, 0], ["Na", "1e", 0.5, 0.5, 0], ["Ce", "1f", 0, 0.5, 0.5], ["Sc", "1g", 0.5, 0, 0.5], ["Se", "2m", 0.2654, 0, 0.7349], ["Se", "2n", 0.2759, 0.5, 0.2748]], "relaxed_in": "r²SCAN+rVV10", "starting_structure": "a calculated one from the Alexandria database"}, "ground_state": {"method": "r²SCAN+rVV10", "program": "our DFT code", "energy_above_hull_meV_per_atom": 31, "magnetic_order": "ferromagnetic", "kind_of_order_is_decided_in_this_method": false}, "notes_on_the_results": {"notes": ["Part of Ce 5d lies far down, among the s bands, which pull its lower mark down to −12.5 eV, and can pull its centre too, which comes out at −4.33 eV, so neither is given as a value.", "Part of Sc 3d lies far down, among the s bands, which pull its lower mark down to −8.5 eV, and can pull its centre too, which comes out at −3.37 eV, so neither is given as a value.", "Energies are from the valence-band top, and states are counted down to −12 eV, or −17 for Ce 5d, Sc 3d and Se 4p. A shell may have gaps between its marks, so its centre is a mean and needn't be a level. Weight in a distant band can pull a mark far out, and the centre too.", "The remaining notes are on the crystal's structure and ground state.", "The magnetic order is undecided, since the lowest states are too close to rank with confidence.", "The gap depends on the order: in r²SCAN+rVV10 and on the same k-points, another state, with opposed spins and no net moment, has a gap that is 0.07 eV wider."]}, "run_times": {"this_property": ["Our DFT code, r²SCAN+rVV10 single point with density of states (8 atoms, 175 k-points, 1,008-point k-mesh for the density of states, spin-polarised): 1.9 min on 16 vCPUs (Intel Xeon)."]}}